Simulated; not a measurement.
{"formula": "C12H12F8I2N2", "space_group": "P2_1/c", "property": "electric field gradients and quadrupole couplings", "method": {"name": "r²SCAN+rVV10", "program": "dft", "known_error": "In our tests on 74 crystals, 83 quadrupole couplings of various elements lay typically 10% from the measured ones, and within 25% four times in five, though small ones can be far off."}, "notes": ["The gradients are for atoms at rest. Vzz is the tensor's principal value of largest size. A coupling is the size of eQVzz/h, for the isotope's tabulated quadrupole moment Q (Stone, IAEA, INDC(NDS)-0833, 2021). A site's number counts its element's sites in the structure's order.", "Spin–orbit coupling is left out, which can move the gradients at and beside I. In our tests it moved some heavy elements' by next to nothing, and Bi's in Bi₂Se₃ by over half.", "Our tests had no ²H, and no ¹⁴N in a molecule. Where water or a CH₃, NH₃ or NH₄ group turns, a measured coupling is an average, and can be far smaller.", "The remaining notes are on the crystal's structure and ground state.", "In a crystal of molecules, the gap in r²SCAN+rVV10 was typically 35 to 45% narrower than by G₀W₀ in our tests.", "With spin–orbit coupling a gap in r²SCAN+rVV10 is usually too narrow, so it needn't be nearer the real one than the gap without."], "caution": "Some of these results are doubtful; see the notes after them.", "structure": {"cell": {"a": 7.73, "b": 6.189, "c": 18.335, "beta": 110.3}, "sites": [["C", "4e", 0.0014, 0.1154, 0.2021], ["C", "4e", 0.1017, 0.0149, 0.528], ["C", "4e", 0.1633, 0.641, 0.0986], ["C", "4e", 0.1926, 0.6485, 0.3416], ["C", "4e", 0.264, 0.5107, 0.4156], ["C", "4e", 0.4626, 0.5684, 0.4633], ["H", "4e", 0.176, 0.5347, 0.4503], ["H", "4e", 0.2115, 0.6794, 0.8557], ["H", "4e", 0.2702, 0.6141, 0.303], ["H", "4e", 0.2544, 0.1601, 0.8993], ["H", "4e", 0.4502, 0.0478, 0.0723], ["H", "4e", 0.4711, 0.7398, 0.4793], ["N", "4e", 0.1564, 0.089, 0.236], ["I", "4e", 0.4514, 0.599, 0.168], ["F", "4e", 0.0583, 0.6039, 0.1426], ["F", "4e", 0.1226, 0.2182, 0.5557], ["F", "4e", 0.1341, 0.6539, 0.573], ["F", "4e", 0.2133, 0.5153, 0.9862]], "relaxed_in": "r²SCAN+rVV10", "starting_structure": "a measured one from the Crystallography Open Database"}, "values": {"sites": {"C1": {"Vzz_1e21_V_per_m2": -4.08, "asymmetry": 0.02}, "C2": {"Vzz_1e21_V_per_m2": -3.83, "asymmetry": 0.92}, "C3": {"Vzz_1e21_V_per_m2": 3.08, "asymmetry": 0.94}, "C4": {"Vzz_1e21_V_per_m2": 2.02, "asymmetry": 0.22}, "C5": {"Vzz_1e21_V_per_m2": 1.35, "asymmetry": 0.42}, "C6": {"Vzz_1e21_V_per_m2": -0.54, "asymmetry": 0.74}, "H1": {"Vzz_1e21_V_per_m2": 2.75, "asymmetry": 0.03, "isotope": "2H", "quadrupole_coupling_size_MHz": 0.19, "highest_NQR_line_MHz": 0.144}, "H2": {"Vzz_1e21_V_per_m2": 2.7, "asymmetry": 0.04, "isotope": "2H", "quadrupole_coupling_size_MHz": 0.187, "highest_NQR_line_MHz": 0.142}, "H3": {"Vzz_1e21_V_per_m2": 2.67, "asymmetry": 0.04, "isotope": "2H", "quadrupole_coupling_size_MHz": 0.184, "highest_NQR_line_MHz": 0.14}, "H4": {"Vzz_1e21_V_per_m2": 2.72, "asymmetry": 0.03, "isotope": "2H", "quadrupole_coupling_size_MHz": 0.188, "highest_NQR_line_MHz": 0.142}, "H5": {"Vzz_1e21_V_per_m2": 2.69, "asymmetry": 0.03, "isotope": "2H", "quadrupole_coupling_size_MHz": 0.186, "highest_NQR_line_MHz": 0.141}, "H6": {"Vzz_1e21_V_per_m2": 2.71, "asymmetry": 0.03, "isotope": "2H", "quadrupole_coupling_size_MHz": 0.187, "highest_NQR_line_MHz": 0.142}, "N": {"Vzz_1e21_V_per_m2": -7.16, "asymmetry": 0.04, "isotope": "14N", "quadrupole_coupling_size_MHz": 3.54, "highest_NQR_line_MHz": 2.68}, "I": {"Vzz_1e21_V_per_m2": 127, "asymmetry": 0.03, "Vzz_axis": "towards a neighbouring C", "isotope": "127I", "quadrupole_coupling_size_MHz": 2117, "highest_NQR_line_MHz": 635}, "F1": {"Vzz_1e21_V_per_m2": 28.1, "asymmetry": 0.04}, "F2": {"Vzz_1e21_V_per_m2": 28.3, "asymmetry": 0.1}, "F3": {"Vzz_1e21_V_per_m2": 28.0, "asymmetry": 0.06}, "F4": {"Vzz_1e21_V_per_m2": 28.2, "asymmetry": 0.09}}}, "ground_state": {"method": "r²SCAN+rVV10", "program": "dft", "energy_above_hull_meV_per_atom": 344, "magnetic_order": "none"}, "notes_on_the_results": {"notes": ["Among the atoms of I, Vzz lies along 2 different directions.", "By Löwdin's projections, I's p orbital along the axis of Vzz holds 1.01 electrons, and the two across it 1.94 each on average. These counts move charge from anions to cations, so they compare only between sites with like neighbours, and to about 0.03 electron. In our tests such counts followed large changes of a gradient, but not always those of about 10%.", "Where the asymmetry is near 1, Vzz's sign and axis say little.", "The remaining notes are on the crystal's structure and ground state.", "The ground state's band edges weren't searched for again with spin–orbit coupling, so its gap with that may be too wide."]}, "run_times": {"this_property": ["r²SCAN+rVV10 single point with electric field gradients (72 atoms, 50 k-points): 47 s on 16 vCPUs (Intel Xeon).", "r²SCAN+rVV10 single point (72 atoms, 50 k-points): 32 s on 16 vCPUs (AMD EPYC).", "Together these used 21 vCPU-minutes."]}}